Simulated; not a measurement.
{"formula": "V7Al", "space_group": "Cmmm", "property": "electric field gradients and quadrupole couplings", "method": {"name": "r²SCAN", "program": "dft", "known_error": "In our tests on 74 crystals, none a known magnet or with a U, 83 quadrupole couplings lay typically 10% from the measured ones, but small ones can be far off, and in four salts with nearly degenerate d orbitals Fe's Mössbauer splittings were mostly 1.6 to 3 times too large."}, "notes": ["The gradients are for atoms at rest. Vzz is the tensor's principal value of largest size. A coupling is the size of eQVzz/h, for the isotope's tabulated quadrupole moment Q (Stone, IAEA, INDC(NDS)-0833, 2021). A site's number counts its element's sites in the structure's order."], "caution": "Some of these results are doubtful; see the notes after them.", "values": {"sites": {"V1": {"Vzz_1e21_V_per_m2": 3.23, "asymmetry": 0.86, "isotope": "51V", "quadrupole_coupling_size_MHz": 4.06, "highest_NQR_line_MHz": 0.801}, "V2": {"Vzz_1e21_V_per_m2": 0.9, "asymmetry": 0.13, "isotope": "51V", "quadrupole_coupling_size_MHz": 1.13, "highest_NQR_line_MHz": 0.241}, "V3": {"Vzz_1e21_V_per_m2": -1.97, "asymmetry": 0.45, "isotope": "51V", "quadrupole_coupling_size_MHz": 2.48, "highest_NQR_line_MHz": 0.52}, "V4": {"Vzz_1e21_V_per_m2": -1.33, "asymmetry": 0.11, "isotope": "51V", "quadrupole_coupling_size_MHz": 1.67, "highest_NQR_line_MHz": 0.358}, "Al": {"Vzz_1e21_V_per_m2": -0.79, "asymmetry": 0.21, "Vzz_axis": "along b", "isotope": "27Al", "quadrupole_coupling_size_MHz": 2.8, "highest_NQR_line_MHz": 0.832}}}, "structure": {"cell": {"a": 6.052, "b": 8.606, "c": 4.149}, "sites": [["V", "2a", 0, 0, 0], ["V", "4e", 0.25, 0.25, 0], ["V", "4h", 0.2225, 0, 0.5], ["V", "4j", 0, 0.2599, 0.5], ["Al", "2b", 0.5, 0, 0]], "relaxed_in": "r²SCAN", "starting_structure": "a guess, made by putting other elements into another crystal's structure, and relaxing or resizing it with learned potentials"}, "ground_state": {"method": "r²SCAN", "program": "dft", "energy_above_hull_meV_per_atom": 43, "magnetic_order": "ferrimagnetic", "kind_of_order_is_decided_in_this_method": false}, "notes_on_the_results": {"notes": ["By Löwdin's projections, Al's p orbital along the axis of Vzz holds 0.99 electrons, and the two across it 0.95 each on average. These counts move charge from anions to cations, so they compare only between sites with like neighbours, and to about 0.03 electron. In our tests an imbalance of under 0.2 electron followed the gradient poorly.", "At V1, V2, V3 and V4, a coarser mesh of k-points may change the gradient by up to a quarter, or by 0.04 × 10²¹ V/m² where it is small.", "The gradients are those of the magnetic state, whose order, uneven filling of the orbitals or slight distortion can give a site a gradient or an asymmetry that the structure's symmetry forbids. Where it makes a site's atoms differ, the largest is given. Vzz runs from −1.97 to −1.74 at V3. An NQR line leaves out the hyperfine field of that order, which would split it.", "Where the asymmetry is near 1, Vzz's sign and axis say little.", "The remaining notes are on the crystal's structure and ground state.", "Learned potentials relaxed some other structures of this formula and put them higher, and DFT didn't calculate them, so one may still be lower.", "The magnetic order is undecided, since the lowest states are too close to rank with confidence. DFT often gives a metal weak moments that the real one lacks, so this one's may not be real."]}, "run_times": {"this_property": ["r²SCAN single point with electric field gradients, 2 runs (8 atoms, spin-polarised): 2.6 min (1,872 k-points) and 4.0 min (3,840 k-points) on 16 vCPUs (AMD EPYC).", "r²SCAN single point (8 atoms, 768 k-points, spin-polarised): 81 s on 16 vCPUs (AMD EPYC).", "Together these used 2.1 vCPU-hours."]}}